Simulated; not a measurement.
{"formula": "InP", "space_group": "P6_3mc", "property": "effective masses", "method": {"name": "r²SCAN+rVV10 without spin–orbit coupling or phonons, as the bare bands' conductivity masses, averaged over each edge's carriers at 300 K", "program": "The DFT code and BoltzTraP2 26.3.1", "known_error": "In our tests against HSE06 with spin–orbit coupling, r²SCAN's mean masses were 8% off for the electrons of 12 semiconductors and 13% off for the holes of nine, which were mostly too light."}, "notes": ["A carrier's mass is the harmonic mean over directions.", "The distance to the next band is the least at one k-point, among the states within 0.1 eV of the edge.", "Spin–orbit coupling on its heavy atoms can change the masses markedly.", "Spin–orbit coupling splits a degenerate valence top, and can make the holes' density-of-states mass lighter.", "The remaining notes are on the crystal's structure and ground state.", "The gap in r²SCAN+rVV10 is typically 20 to 30% too narrow, by our tests."], "structure": {"cell": {"a": 4.154, "c": 6.821}, "sites": [["In", "2b", "1/3", "2/3", 0], ["P", "2b", "1/3", "2/3", 0.3744]], "relaxed_in": "r²SCAN+rVV10", "starting_structure": "a calculated one from the Open Quantum Materials Database"}, "values": {"electron_mass_mₑ": 0.091, "electron_masses_by_direction_mₑ": {"in the ab plane": 0.098, "along c": 0.081}, "electron_density_of_states_mass_mₑ": 0.087, "effective_density_of_conduction_states_at_300_K_per_cm3": 6.4e+17, "conduction_bottom_at": "Γ", "distance_to_the_next_conduction_band_eV": 0.35, "hole_mass_mₑ": 0.7, "hole_masses_by_direction_mₑ": {"in the ab plane": 0.61, "along c": 0.98}, "hole_density_of_states_mass_mₑ": 1.1, "effective_density_of_valence_states_at_300_K_per_cm3": 2.9e+19, "valence_top_at": "Γ", "distance_to_the_next_valence_band_eV": 0.0}, "measured": ["Measured on InP (P63mc): electron mass 0.078 m_e (nanostructure, along c, magneto-photoluminescence up to 29 T).", "Measured on InP (P63mc): electron mass 0.093 m_e (nanostructure, in the basal plane, magneto-photoluminescence up to 29 T).", "Measured on InP (P63mc): hole mass 0.81 m_e (nanostructure, along c, magneto-photoluminescence up to 29 T).", "Measured on InP (P63mc): hole mass 0.25 m_e (nanostructure, in the basal plane, magneto-photoluminescence up to 29 T)."], "ground_state": {"method": "r²SCAN+rVV10", "program": "dft", "energy_above_hull_meV_per_atom": 0, "magnetic_order": "none"}, "notes_on_the_results": {"notes": ["Two bands meet at the valence top."]}, "run_times": {"this_property": ["r²SCAN+rVV10 single point with band energies, 6 runs (4 atoms, 144 k-points): from 7 s (bands at 46 k-points) to 27 s (bands at 320 k-points) on 4 vCPUs, summing to 85 s.", "BoltzTraP2, band interpolation and Boltzmann transport (4 atoms, 5 bands, 210 irreducible k-points): 20 s on 4 vCPUs (AMD EPYC).", "Together these used 7.0 vCPU-minutes."]}}